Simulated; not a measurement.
{"reaction": "ScEt3 → ScEt2 + Et", "what": "Loss of Et from triethylscandium as a radical, in the gas", "ligands": {"Et": "ethyl"}, "about": "Each species is calculated as one uncharged molecule in vacuum, in its lowest form found, whatever its form in a real solid, liquid or vapour. Molecules are chosen to fill series, and some have never been made.", "series": ["Loss of Et from MEt3 as a radical, in the gas", "Loss of X from ScX3 as a radical, in the gas", "Loss of Et from ScEtZ2 as a radical, in the gas"], "method": {"program": "The DFT code, in Gaussian basis sets, with all electrons and scalar relativity (X2C).", "structures": "Shapes, conformers and spins were searched with the learned potential OrbMol-v2. The lowest few of each spin were then relaxed in PBE0-D3(BJ), which also gave the harmonic vibrations. That used x2c-TZVPPall on C and H, and the energies' basis on other atoms.", "energies": "Single points on those structures, each with a search for lower electronic states, in x2c-TZVPPall (quadruple zeta from K on) with added diffuse functions, and with no counterpoise correction. Open shells are unrestricted, and so is a singlet where that lowers it. Each species has the spin that is lowest in ωB97M-V, which is the main method. ωB97M(2) is a double hybrid. Its second-order term can fail badly for a partly filled d shell, above all in the first row.", "CCSD(T)": "On restricted Hartree–Fock orbitals, in x2c-TZVPPall, plus MP2's change on going to x2c-QZVPPall with added diffuse functions. Hf to Hg instead have cc-pwCVTZ-PP and cc-pwCVQZ-PP, with core potentials. The valence is correlated, with any shells just under it, and the rest is frozen. It isn't extrapolated to a complete basis.", "thermal_terms": "An ideal gas at 1 bar, of rigid rotors with PBE0-D3(BJ)'s unscaled harmonic vibrations. The entropy of modes under about 100 cm⁻¹ is damped by Grimme's formula. Only one conformer counts, so entropies and free energies of floppy molecules are rough. All the methods share these terms, and the spin–orbit shift.", "charges_and_bond_orders": "Intrinsic charges and spin populations come from the DFT code's own form of intrinsic atomic orbitals, and bond orders are Wiberg–Mayer indices in similar orbitals.", "spin_orbit_coupling": "Only degenerate radicals' first-order lowering is counted, from their PBE0 orbitals, or for a free atom from the DFT code's built-in PBE atom."}, "check_against_measurements": "This reaction counts as unchecked, as the check had too few cases like it. On 30 measured transition metals' bond enthalpies (nearly all to F, Cl or methyl, and none of them to Zr or Hf), ωB97M-V is off by a mean of 18 kJ/mol (4.8%), and passes the marks that were set beforehand.", "check_of_the_search": "Of 139 random reactions that were searched again, with 2.5 times the effort and other random starts, 0 of 263 species and 2 of 32 saddles came out over 4 kJ/mol lower. The largest fall in a barrier was 41 kJ/mol (13%). The reaction enthalpies moved by a mean of 0.1 kJ/mol (0.04%). That leaves out 1 whose repeat hadn't ended.", "products_less_reactants": {"enthalpy_at_298_K_kJ_per_mol": {"ωB97M-V": 286.5, "PBE0-D3(BJ)": 271.1, "r²SCAN-D4": 267.4, "ωB97M(2)": 284.6, "CCSD(T)": 299.5}, "agreement": "The 5 values agree on its sign. They span 32 kJ/mol, or 11% of ωB97M-V's.", "its_parts_kJ_per_mol": {"ωB97M-V electronic energy": 293.0, "spin–orbit shift": 0.0, "PBE0-D3(BJ) zero-point energy": -9.6, "heating to 298 K": 3.1}, "PBE0-D3(BJ)_entropy_at_298_K_J_per_mol_K": 182, "ωB97M-V_Gibbs_energy_at_1_bar_kJ_per_mol": {"298 K": 232, "500 K": 194, "700 K": 157}, "D3(BJ)_dispersion's_part_of_PBE0's_value_kJ_per_mol": 13.3}, "the_broken_bond_in_PBE0-D3(BJ)": {"ligand": "Et", "distances_Å": {"Sc–C": 2.176}, "bond_order": 0.71, "relaxed_force_constant_N_per_m": 166, "ligand's_intrinsic_charge_e": -0.44, "ligand's_Bader_charge_e": -0.61, "electronic_energy_to_part_the_unrelaxed_fragments_kJ_per_mol": 318, "their_relaxation_afterwards_kJ_per_mol": {"the rest": -5, "the ligand": -36}}, "ceilings_on_the_rate": {"method": "A rough ceiling, as no path was searched: the equilibrium constant, times the rate at which the two products would rejoin if every collision of hard spheres 5 Å across did so, and at most kT/h. A barrier to rejoining, a change of spin or the need to line up makes the real rate lower, perhaps by powers of ten. It's the forward rate alone, in the high-pressure limit, so a small molecule at a reactor's pressure can be far slower, and a surface far faster. The rates aren't checked against measurements, and an error of 10 kJ/mol changes one 8-fold at 300 °C. The methods share their entropies, whose error can be tenfold too, and isn't in the spread.", "200 °C": {"log10_of_the_rate_per_s": {"ωB97M-V": -12.1, "PBE0-D3(BJ)": -10.4, "r²SCAN-D4": -10.0, "ωB97M(2)": -11.9, "CCSD(T)": -13.6}, "spread_across_methods_in_powers_of_ten": 3.5, "in_ωB97M-V": {"set_by": "the products' parting", "ΔH_kJ_per_mol": 285, "log10_of_the_prefactor_of_exp(−ΔH/RT)_per_s": 19.4}}, "300 °C": {"log10_of_the_rate_per_s": {"ωB97M-V": -6.6, "PBE0-D3(BJ)": -5.2, "r²SCAN-D4": -4.9, "ωB97M(2)": -6.5, "CCSD(T)": -7.8}, "spread_across_methods_in_powers_of_ten": 2.9, "in_ωB97M-V": {"set_by": "the products' parting", "ΔH_kJ_per_mol": 284, "log10_of_the_prefactor_of_exp(−ΔH/RT)_per_s": 19.3}}, "400 °C": {"log10_of_the_rate_per_s": {"ωB97M-V": -2.8, "PBE0-D3(BJ)": -1.6, "r²SCAN-D4": -1.3, "ωB97M(2)": -2.6, "CCSD(T)": -3.8}, "spread_across_methods_in_powers_of_ten": 2.5, "in_ωB97M-V": {"set_by": "the products' parting", "ΔH_kJ_per_mol": 283, "log10_of_the_prefactor_of_exp(−ΔH/RT)_per_s": 19.2}}}, "species": [{"species": "ScEt3", "name": "triethylscandium", "formula": "C6H15Sc", "spin": "singlet", "starts_relaxed": {"by the learned potential": 36, "by DFT, until clearly higher": 1}, "in_PBE0-D3(BJ)": {"bonds_to_the_centre": [{"ligand": "Et", "count": 3, "distances_Å": {"Sc–C": 2.175}, "bond_order": 0.72, "relaxed_force_constant_N_per_m": 165, "ligand's_intrinsic_charge_e": -0.43}], "angles_degrees": {"C–Sc–C": [117, 118, 124]}, "centre's_charge_e": {"intrinsic": 1.3, "Bader": 1.83}, "dipole_moment_D": 0.8, "highest_filled_level_eV": -5.91, "orbital_gap_eV": 5.25, "zero_point_energy_kJ_per_mol": 492.4, "entropy_at_298_K_J_per_mol_K": 465, "strongest_harmonic_infrared_bands_[cm⁻¹,km/mol]": [[555, 122], [565, 108], [2716, 109], [2726, 80], [3051, 101]], "atoms_Å": "Sc 0.000 0.000 0.000; C -2.494 -0.423 -0.336; C -1.440 -1.427 -0.787; H -3.383 -0.856 0.128; H -2.827 0.232 -1.144; H -2.145 0.282 0.472; H -1.514 -1.641 -1.854; H -1.519 -2.364 -0.231; C 1.665 -1.309 1.407; C 0.685 -0.322 2.040; H 2.638 -0.856 1.208; H 1.834 -2.227 1.974; H 1.325 -1.720 0.416; H 1.203 0.434 2.629; H -0.036 -0.836 2.681; C -0.018 2.505 -0.512; C 0.964 1.549 -1.180; H -0.429 2.124 0.465; H 0.397 3.469 -0.210; H -0.896 2.703 -1.132; H 1.992 1.753 -0.866; H 0.911 1.599 -2.267"}}, {"species": "ScEt2", "name": "diethylscandium", "formula": "C4H10Sc", "spin": "doublet", "⟨S²⟩_in_ωB97M-V": 0.752, "starts_relaxed": {"by the learned potential": 32, "by DFT, until clearly higher": 4}, "in_PBE0-D3(BJ)": {"bonds_to_the_centre": [{"ligand": "Et", "count": 2, "distances_Å": {"Sc–C": 2.157}, "bond_order": 0.83, "relaxed_force_constant_N_per_m": 150, "ligand's_intrinsic_charge_e": -0.43}], "angles_degrees": {"C–Sc–C": [118]}, "centre's_charge_e": {"intrinsic": 0.87, "Bader": 1.21}, "centre's_intrinsic_spin_population": 1.02, "dipole_moment_D": 1.67, "highest_filled_level_eV": -4.35, "orbital_gap_eV": 2.69, "zero_point_energy_kJ_per_mol": 326.9, "entropy_at_298_K_J_per_mol_K": 391, "strongest_harmonic_infrared_bands_[cm⁻¹,km/mol]": [[443, 85], [2949, 56], [3016, 135], [3071, 65], [3097, 50]], "atoms_Å": "Sc 0.000 0.000 0.000; C 1.090 -2.855 1.015; C 1.106 -1.847 -0.127; H 1.465 -2.417 1.943; H 1.699 -3.744 0.813; H 0.077 -3.208 1.224; H 0.740 -2.311 -1.059; H 2.138 -1.528 -0.348; C -0.817 -0.439 3.081; C -0.992 0.453 1.860; H -1.131 -1.466 2.877; H 0.231 -0.491 3.391; H -1.388 -0.097 3.951; H -0.681 1.487 2.088; H -2.058 0.527 1.584"}}, {"species": "Et", "name": "ethyl radical", "formula": "C2H5", "smiles": "[CH2]C", "spin": "doublet", "⟨S²⟩_in_ωB97M-V": 0.753}], "run_times": ["search over shapes, conformers and spins, with the learned potential OrbMol-v2, 3 runs (7 to 22 atoms): 14 to 167 s each on 4 vCPUs (AMD EPYC, Intel Xeon).", "PBE0-D3(BJ) relaxations and vibrations, in the DFT code (22 atoms): 195 s on 8 vCPUs (AMD EPYC).", "single points in four functionals, with PBE0's charges and bond orders, in the DFT code (22 atoms): 176 s on 8 vCPUs (AMD EPYC).", "PBE0-D3(BJ) relaxations and vibrations, in the DFT code, 2 runs (7 to 15 atoms): 20 to 633 s each on 4 vCPUs (AMD EPYC).", "single points in four functionals, with PBE0's charges and bond orders, in the DFT code, 2 runs (7 to 15 atoms): 19 to 331 s each on 4 vCPUs (AMD EPYC).", "CCSD(T) in a triple-zeta basis, and MP2 in a quadruple-zeta one, in the DFT code (22 atoms): 313 s on 32 vCPUs (AMD EPYC).", "CCSD(T) in a triple-zeta basis, and MP2 in a quadruple-zeta one, in the DFT code (15 atoms): 580 s on 16 vCPUs (AMD EPYC).", "CCSD(T) in a triple-zeta basis, and MP2 in a quadruple-zeta one, in the DFT code (7 atoms): 9 s on 4 vCPUs (AMD EPYC).", "PBE0-D3(BJ) single points of the two unrelaxed fragments, in the DFT code (15 atoms): 18 s on 4 vCPUs (AMD EPYC)."]}